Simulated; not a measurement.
{"formula": "La5Mg2Mn3O15", "space_group": "P-1", "property": "relaxed structure and formation energy", "method": {"name": "r²SCAN+U (U = 1.7 eV on Mn)", "program": "dft", "known_error": "On oxides and halides with a U in our tests, it missed measured formation enthalpies by 0.03 eV per atom and volumes by 1% on average. Its competing phases and elements may have used any of our builds. Put on one zero, their energies agreed within 0.13 meV per atom in nine of ten, but about one magnetic run in fifty ended in another state."}, "notes": ["A learned potential took the relaxation's first steps, and DFT finished it. No distortion of lower symmetry was looked for, except any that an order of spins or orbitals brings, so the crystal may be unstable against one.", "The hull is built from a list of measured and predicted phases of these elements, in the same method. Most of those were relaxed by a learned potential and then loosely by DFT, which in a few left the potential's cell as it was.", "The energies of the metals with a U, and of O₂, F₂ and Cl₂, each have a shift that is fitted to measured formation enthalpies.", "A label such as La1 counts that element's sites, in the structure's order.", "The formation energy is relative to double hcp La, hcp Mg, Mn's fitted energy and O₂'s fitted energy.", "In our tests on oxides, the gap in r²SCAN with a U missed measured ones by 0.5 eV on average, and was about as often too wide as too narrow.", "r²SCAN+U can choose the wrong magnetic order, or give one to a crystal that really has none."], "values": {"formation_energy_eV_per_atom": -3.163, "energy_above_hull_meV_per_atom": 1, "band_gap_eV": 0.79, "density_g_per_cm3": 6.49, "volume_Å3_per_atom": 11.76, "magnetic_order": "antiferromagnetic", "kind_of_order_is_decided_in_this_method": true, "net_moment_μB_per_formula_unit": 0.0, "dimensions_of_bonding": 3, "is_polar": false, "nearest_neighbours_Å": {"Mn–O": 1.9, "Mg–O": 2.03, "La–O": 2.42}, "neighbours": {"La1, La2 and La5": "9 O at 2.43 to 2.80 Å [3 more O at 3.07 to 3.12 Å]", "La3": "9 O (3 at 2.43 and 6 at 2.73 to 2.79 Å) [3 more O at 3.10 Å]", "La4": "12 O at 2.42 to 3.12 Å [distorted LaO₁₂ cuboctahedron]", "Mg1 and Mg2": "6 O at 2.03 to 2.04 Å [MgO₆ octahedron]", "Mn1, Mn3 and Mn4": "6 O at 1.90 to 1.93 Å [MnO₆ octahedron]", "Mn2": "6 O (2 at 2.02, 2 at 2.04 and 2 at 2.05 Å) [MnO₆ octahedron]", "O1, O3, O4, O5, O6, O7, O8, O14 and O15": "1 Mn at 1.90 Å, 1 Mg at 2.04 Å and 3 La (1 at 2.42 to 2.43 and 2 at 2.72 to 2.79 Å)", "O2": "1 Mn at 1.91 Å, 1 Mg at 2.03 Å and 4 La (1 at 2.43, 2 at 2.74 to 2.75 and 1 at 3.08 Å)", "O9 and O11": "2 Mn at 1.91 to 2.04 Å (160° apart) and 3 La (1 at 2.44 to 2.45 and 2 at 2.75 to 2.79 Å)", "O10 and O13": "1 Mn at 1.91 Å, 1 Mg at 2.03 to 2.04 Å and 3 La at 2.43 to 2.79 Å", "O12": "2 Mn at 1.91 and 2.05 Å (160° apart) and 3 La (1 at 2.45, 1 at 2.73 and 1 at 2.80 Å)"}, "shortest_distances_of_other_pairs_Å": {"La–Mn": 3.3, "La–Mg": 3.33, "La–La": 3.86, "Mg–Mn": 3.88, "Mn–Mn": 3.89}, "lowest_mixture_of_other_formulas": [{"formula": "La2MgMnO6", "space_group": "R-3", "share_of_atoms": 0.8, "formation_energy_eV_per_atom": -3.203, "structure_is_from": "the Materials Project"}, {"formula": "LaMnO3", "space_group": "Pnma", "share_of_atoms": 0.2, "formation_energy_eV_per_atom": -3.01, "structure_is_from": "the Materials Project"}], "energy_above_that_mixture_meV_per_atom": 1}, "structure": {"cell": {"a": 7.774, "b": 9.429, "c": 9.546, "alpha": 81.16, "beta": 66.27, "gamma": 66.59}, "sites": [["La", "2i", 0.0471, 0.3003, 0.1017], ["La", "2i", 0.1494, 0.8991, 0.3021], ["La", "2i", 0.2502, 0.4993, 0.4992], ["La", "2i", 0.3478, 0.1018, 0.6995], ["La", "2i", 0.4496, 0.6981, 0.8989], ["Mg", "2i", 0.1006, 0.5995, 0.1996], ["Mg", "2i", 0.3003, 0.8003, 0.5997], ["Mn", "1a", 0, 0, 0], ["Mn", "1d", 0.5, 0, 0], ["Mn", "2i", 0.1996, 0.2002, 0.4009], ["Mn", "2i", 0.3992, 0.4009, 0.7997], ["O", "2i", 0, 0.182, 0.8815], ["O", "2i", 0.0182, 0.3218, 0.5823], ["O", "2i", 0.0278, 0.7906, 0.636], ["O", "2i", 0.1717, 0.4115, 0.763], ["O", "2i", 0.1799, 0.8791, 0.8193], ["O", "2i", 0.2002, 0.0185, 0.5192], ["O", "2i", 0.2005, 0.381, 0.2808], ["O", "2i", 0.2201, 0.5211, 0.9803], ["O", "2i", 0.2305, 0.9888, 0.0379], ["O", "2i", 0.3732, 0.61, 0.1626], ["O", "2i", 0.3804, 0.0786, 0.2199], ["O", "2i", 0.3982, 0.2187, 0.9189], ["O", "2i", 0.4002, 0.5833, 0.6804], ["O", "2i", 0.4209, 0.7211, 0.3802], ["O", "2i", 0.4273, 0.1896, 0.4371]], "relaxed_in": "r²SCAN+U (U = 1.7 eV on Mn)", "before_relaxation": {"source": "a calculated one from the Materials Project", "space_group": "P-1", "cell": {"a": 7.856, "b": 9.499, "c": 9.648, "alpha": 81.34, "beta": 66.33, "gamma": 66.77}, "sites": [["La", "2i", 0.0466, 0.3001, 0.1017], ["La", "2i", 0.1496, 0.8992, 0.3021], ["La", "2i", 0.25, 0.4988, 0.4991], ["La", "2i", 0.3475, 0.1022, 0.6993], ["La", "2i", 0.4494, 0.6967, 0.8983], ["Mg", "2i", 0.1004, 0.5997, 0.1996], ["Mg", "2i", 0.3, 0.8004, 0.5998], ["Mn", "1a", 0, 0, 0], ["Mn", "1d", 0.5, 0, 0], ["Mn", "2i", 0.1997, 0.2002, 0.4005], ["Mn", "2i", 0.3997, 0.4005, 0.7997], ["O", "2i", 0.0062, 0.1808, 0.8773], ["O", "2i", 0.0139, 0.326, 0.5803], ["O", "2i", 0.0265, 0.7892, 0.641], ["O", "2i", 0.1734, 0.4119, 0.7585], ["O", "2i", 0.1839, 0.8741, 0.821], ["O", "2i", 0.1935, 0.0196, 0.5221], ["O", "2i", 0.2073, 0.3801, 0.2775], ["O", "2i", 0.2161, 0.5253, 0.9787], ["O", "2i", 0.2317, 0.9882, 0.0426], ["O", "2i", 0.3747, 0.6102, 0.1577], ["O", "2i", 0.3856, 0.0741, 0.2212], ["O", "2i", 0.3916, 0.2196, 0.9225], ["O", "2i", 0.4074, 0.5818, 0.6771], ["O", "2i", 0.4159, 0.7258, 0.3786], ["O", "2i", 0.4263, 0.1882, 0.4416]]}}, "notes_on_the_results": {"notes": ["Through its 9 to 12 O, each La shares faces with 1 to 6 La, 0 to 3 Mg and 1 to 5 Mn, edges with 0 to 5 La, 0 to 3 Mg and 0 to 4 Mn, and corners with 6 to 9 La. Through its 6 O, each Mg shares faces with 3 La, edges with 5 La, and corners with 6 Mn. Through its 6 O, each Mn shares faces with 2 to 4 La, edges with 4 to 6 La, and corners with 0 to 5 Mg and 1 to 6 Mn (Mn–O–Mn 160°).", "No other structure of this formula was found to lie lower.", "Occupations of the d shells' natural orbitals, out of 1 for each spin, with U = 1.7 eV on Mn: Mn1, majority 0.99 × 3, 0.59, 0.47 and minority 0.31, 0.28, 0.12 × 2, 0.11; Mn2, majority 0.99 × 3, 0.88, 0.86 and minority 0.14 × 2, 0.06 × 2, 0.05; Mn3, majority 0.99 × 3, 0.53, 0.47 and minority 0.32, 0.30, 0.13, 0.12 × 2; Mn4, majority 0.99 × 3, 0.53, 0.47 and minority 0.32, 0.30, 0.13, 0.12 × 2.", "Whether the band gap is direct is left open, since the calculated cell, of 100 atoms, is nearly 10 copies of a smaller one, whose bands it folds together."]}, "run_times": {"relaxation_and_ground_state": ["The learned potential PET-OMat, first guess at the structure, which DFT may not use (50 atoms): 19 s on 4 vCPUs (AMD EPYC).", "r²SCAN+U single point, 55 runs (spin-polarised): from 21 s (50 atoms, 36 k-points, light settings) to 3.9 min (100 atoms, 36 k-points) on 16 vCPUs, summing to 66 min.", "r²SCAN+U relaxation, 7 runs (spin-polarised): from 1.7 min (50 atoms, 36 k-points, 7 steps) to 7.2 min (100 atoms, 18 k-points, 10 steps) on 16 vCPUs (Intel Xeon), summing to 26 min.", "r²SCAN+U single point with band energies, 3 runs (100 atoms, 36 k-points, spin-polarised): from 6.9 min (bands at 15 k-points) to 13 min (bands at 85 k-points) on 16 vCPUs (Intel Xeon), summing to 28 min.", "Together these used 32 vCPU-hours."]}}